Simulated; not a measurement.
{"formula": "Bi6VO12", "space_group": "R-3", "property": "magnetic ground state among collinear orders", "method": {"name": "r²SCAN", "program": "dft", "known_error": "On oxides and halides that come out as metals without a U in our tests, it told rightly whether a magnet has a net moment or is an antiferromagnet in 25 of 44, and gave moments to 32 of 38 that have no magnetic order. Its competing phases and elements may have used one too. Put on one zero, their energies agreed within 0.13 meV per atom in nine of ten, but about one magnetic run in fifty ended in another state."}, "notes": ["The values leave out spin–orbit coupling."], "caution": "Some of these results are doubtful; see the notes after them.", "structure": {"cell": {"a": 10.185, "c": 9.321}, "sites": [["Bi", "18f", 0.0494, 0.2452, 0.6642], ["V", "3a", 0, 0, 0], ["O", "18f", 0.0419, 0.1713, 0.8865], ["O", "18f", 0.0408, 0.2048, 0.3869]], "relaxed_in": "r²SCAN", "starting_structure": "a calculated one from the Alexandria database"}, "values": {"magnetic_order": "none", "kind_of_order_is_decided_in_this_method": true, "net_moment_μB_per_formula_unit": 0.0}, "ground_state": {"method": "r²SCAN", "program": "dft", "energy_above_hull_meV_per_atom": 103}, "notes_on_the_results": {"notes": ["By learned potentials' estimate, a mixture with Bi₃VO₇ (from OQMD, space group P-1), which is large and not calculated here, lies about 6 meV per atom below the lowest calculated mixture of competing phases. That is too little for an estimate to count, so the energy above the hull may be too low. The estimate rests on a structure that a learned potential relaxed, and DFT didn't.", "No lower state came from starting with parallel or opposed spins. The first, coarse run had moments, which died in the relaxation.", "The ground state's Fermi level lies about 0.3 eV below a gap of about 1.5 eV, with 1 hole between them for every 19 atoms."]}}